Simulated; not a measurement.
{"formula": "Li2Mg2(SO4)3", "space_group": "Pbcn", "property": "point defect", "of": {"defect": "interstitial Li"}, "method": {"name": "DD-RSH-CAM supercell at one k-point, with the atoms held where r²SCAN left them after a search in PBEsol, and corrected for its size", "program": "VASP 6.6.1, with our DFT code for the band gap and the permittivities, and pydefect 0.10.1 for the correction"}, "notes": ["Charges from +1 to −1 were calculated, in a supercell of 76 atoms whose images lie 8.6 Å apart. There, at one mean-value k-point, away from Γ, VASP relaxed seven defect structures with PBEsol, and then, with r²SCAN, the best at each charge that the defect held. A relaxation stops, often at its first step in the second functional, once it is predicted to gain under 4 meV more in the first or 8 meV in the second, and that gain is counted. One that runs out of steps may have up to 50 meV left. The size correction (after Kumagai and Oba) uses a static permittivity of 5.2 to 5.5 by axis.", "Only its likeliest places were calculated, so a lower one may have been missed. Only the nearest neighbours are listed, so longer bonds may be left out.", "In our tests on nine oxides of Zn, Cd or main-group metals, DD-RSH-CAM's gap was always wider than the measured one, by 0.7 eV on average. So this gap may be too wide, and levels may lie nearer one edge or both than is given.", "The remaining notes are on the crystal's structure and ground state.", "The gap in r²SCAN is typically 20 to 30% too narrow, by our tests."], "caution": "Some of these results are doubtful; see the notes after them.", "structure": {"cell": {"a": 12.143, "b": 8.56, "c": 8.707}, "sites": [["Li", "8d", 0.1808, 0.2146, 0.2233], ["Mg", "8d", 0.1106, 0.2542, 0.5417], ["S", "4c", 0, 0.4528, 0.25], ["S", "8d", 0.1484, 0.1049, 0.8953], ["O", "8d", 0.0353, 0.1483, 0.9305], ["O", "8d", 0.0629, 0.4535, 0.6412], ["O", "8d", 0.0786, 0.3491, 0.332], ["O", "8d", 0.16, 0.0672, 0.3925], ["O", "8d", 0.1819, 0.1671, 0.7432], ["O", "8d", 0.2226, 0.1697, 0.015]], "relaxed_in": "r²SCAN", "starting_structure": "a measured one from the Crystallography Open Database"}, "values": {"host_band_gap_eV": 11.05, "stable_charges": [1], "further_charges_may_be_stable": true, "transition_levels": []}, "ground_state": {"method": "r²SCAN", "program": "our DFT code", "energy_above_hull_meV_per_atom": 0, "magnetic_order": "none"}, "notes_on_the_results": {"notes": ["VASP then ran DD-RSH-CAM on three of the defect's structures and on the perfect cell, with the atoms held. Those are the states that were stable in r²SCAN or might become so, and the hybrid hasn't tested any other charge. The valence-band top is the perfect cell's highest level, moved by r²SCAN's step from its k-point to the true top, and the gap of 11.0 eV is DD-RSH-CAM's by our DFT code. DD-RSH-CAM's share of exact exchange falls from 100% at short range to 43% at long range, which is the inverse of the crystal's electronic permittivity, and is half way between at 0.3 Å.", "The study in r²SCAN has these doubts. A charge more negative than 0 would be unusual for this defect, and isn't counted. Whether a charge more negative than +1 is stable isn't known, since that turns on an energy that this method can't give. The hybrid ran only on its structures, so a level beside a charge of −1 isn't settled here either.", "As the Fermi level rises through the gap, the defect's charge seems to go from +1 to −1. (+1/−1) isn't settled, and came out 8.39 eV above the valence-band top and 2.66 eV below the conduction-band bottom. It takes more than one electron at once (negative U), and there the charge 0 lies 0.83 eV higher.", "Counting from the valence-band top, the study from r²SCAN's energies, in HSE06's gap of 7.8 eV, has (+1/−1) at 5.61 eV. That puts (+1/−1) 2.16 eV below HSE06's conduction-band bottom. Not all of that study's levels are settled.", "At a charge of +1, it has 5 O at 1.93 to 2.16 Å. At a charge of −1, it has 3 O at 1.78 to 2.13 Å, and one O atom has moved 1.2 Å towards it.", "At a charge of −1, DD-RSH-CAM leaves a force of 2.2 eV/Å, net of any in the perfect cell, on an atom, so that state might gain up to some tenths of an eV by relaxing.", "At a charge of −1 the defect has more electrons than its kind usually holds. The extra electrons may be trapped on the host's atoms beside it, and no run shows whether they would be lower if trapped far away."], "on_the_method": {"known_error": "This sort of defect wasn't checked systematically, but donors' levels deeper than 0.1 eV were 0.4 eV from measured ones on average, and anion vacancies' 0.2 eV."}}, "run_times": {"this_property": ["Our DFT code, r²SCAN DFPT permittivity and Born charges with their ground state (76 atoms, 18 k-points, further k-points of its own for the field's response): 1.8 min on 16 vCPUs (Intel Xeon).", "Our DFT code, RPA@r²SCAN dielectric matrix at one q-point with its ground state (76 atoms, 1 k-point, 3,775 empty bands, 100 eV screening cutoff): 8.0 min on 16 vCPUs (Intel Xeon).", "Our DFT code, DD-RSH-CAM single point (76 atoms, 8 k-points): 7.5 min on 32 vCPUs (Intel Xeon).", "Our DFT code, r²SCAN single point (76 atoms, 18 k-points): 9 s on 16 vCPUs (AMD EPYC).", "Our DFT code, HSE06 single point (76 atoms, 8 k-points): 5.8 min on 32 vCPUs (Intel Xeon).", "Our DFT code, r²SCAN single point with band energies (76 atoms, 24 k-points, bands at 4 k-points): 12 s on 16 vCPUs (AMD EPYC).", "Our DFT code, r²SCAN DFPT Γ-point phonons, permittivity and Born charges with their ground state (76 atoms, 18 k-points, further k-points of its own for the field's response): 9.7 min on 16 vCPUs (Intel Xeon).", "pydefect, finite-size charge corrections, 9 runs: 2 to 3 s each on 4 vCPUs (AMD EPYC), summing to 24 s.", "Its runs, timed or not, include those on the perfect crystal, and the semilocal search for the defect's structures."]}}